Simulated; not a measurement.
{"formula": "RbPu2F7", "space_group": "Cmmm", "property": "refractive index and optical absorption", "method": {"name": "r²SCAN by independent particles, moved to HSE06's gap, without excitons, local fields, phonons or spin–orbit coupling", "program": "dft", "known_error": "We have no test on magnets, and in our tests on 54 other crystals with direct gaps over 1.2 eV, it missed the refractive index measured below the gap by 3% on average."}, "notes": ["Spin–orbit coupling, which is left out, splits a partly filled f shell, and may change the gap and this spectrum markedly.", "The onsets share the error of HSE06's gap. We have no test on such magnets, and in our tests on four magnetic dioxides of actinides HSE06 missed the measured gap by 0.3 eV on average.", "The remaining notes are on the crystal's structure and ground state.", "A partly filled 5f shell has several states in r²SCAN, and a calculation can end in one that is up to 0.1 eV per atom above the lowest, with another gap and another ranking of the magnetic orders.", "r²SCAN puts the filled 5f levels of plutonium too high and the empty ones too low, so the real gap may be much wider than r²SCAN's, as it was by 1.5 to 2 eV in our tests of three dioxides.", "With spin–orbit coupling a gap in r²SCAN is usually too narrow, so it needn't be nearer the real one than the gap without.", "r²SCAN can choose the wrong magnetic order, or give one to a crystal that really has none."], "caution": "Some of these results are doubtful; see the notes after them.", "values": {"refractive_index_at_long_wavelengths": 1.48, "electronic_permittivity": 2.2, "refractive_index_at_589_nm": 1.5, "refractive_index_at_589_nm_by_polarisation": {"along a": 1.49, "along b": 1.49, "along c": 1.5}, "birefringence_at_long_wavelengths": 0.011, "birefringence_at_589_nm": 0.014, "abbe_number": 57, "onset_of_direct_absorption_at_1_per_μm_eV": 4.04, "onset_above_band_gap_eV": 0.31, "onset_of_direct_absorption_at_10_per_μm_eV": 6.66, "direct_absorption_at_589_nm_per_μm": 0, "efficiency_of_an_ideal_solar_cell_0.5_μm_thick_by_direct_absorption_percent": 0.1}, "structure": {"cell": {"a": 7.351, "b": 11.951, "c": 4.542}, "sites": [["Rb", "2a", 0, 0, 0], ["Pu", "4j", 0, 0.3077, 0.5], ["F", "2c", 0.5, 0, 0.5], ["F", "4i", 0, 0.2899, 0], ["F", "8q", 0.1873, 0.1451, 0.5]], "relaxed_in": "r²SCAN", "starting_structure": "a calculated one from the Alexandria database"}, "ground_state": {"method": "r²SCAN", "program": "dft", "energy_above_hull_meV_per_atom": 81, "magnetic_order": "ferromagnetic"}, "notes_on_the_results": {"notes": ["Every transition is moved up by 2.62 eV, which makes the least direct gap 3.75 eV, as in HSE06. The band gap in HSE06 is 3.73 eV, and without phonons nothing is absorbed between the two.", "The transition across r²SCAN's least direct gap, at Γ, is forbidden or nearly so: its Kane energy 2|p|²/m is under 0.01 eV. No transition at that point up to 3.0 eV higher has a mean Kane energy of 1 eV.", "Some polarisation reaches 1 per μm at 3.82 eV, and at 4.23 eV all of them do, a spread of 0.41 eV. By axis, it is first reached at 4.04 eV along a, 3.82 eV along b and 4.23 eV along c. In between, the strongest absorption falls back to 1.2 per μm, at 3.98 eV.", "Up to 11 eV, the mean ε₂, smoothed by 0.1 eV, has peaks of 0.20 at 4.6 eV and 1.2 at 7.0 eV.", "The shift exceeds the gap that it corrects, so the strength of the absorption near the edge is uncertain. Where that absorption is strong, the index is uncertain too, even at long wavelengths. In a magnet one shift for all transitions is crude, and those within an ion's own shell, which colour many such crystals, are missing. With Pu, spin–orbit coupling could lower the edge by anything from almost nothing to about 1.2 eV, and no value from this spectrum is corrected for that. If p, d or f levels of Pu form a band edge, spin–orbit coupling mixes them, which can brighten a weak or forbidden transition, though not one that parity forbids, and can shrink the spread between polarisations. r²SCAN misplaces the f levels of Pu, so the transitions from or to them are unreliable.", "The remaining notes are on the crystal's structure and ground state.", "The ground state's moments on plutonium are the spins alone, without the orbital moments that spin–orbit coupling brings. The real moments on plutonium, and their order, may be quite different, or they may vanish."]}, "run_times": {"this_property": ["HSE06 single point with band energies, 2 runs (10 atoms, 45 k-points, bands at 5 k-points, spin-polarised): 98 s to 2.5 min each on 16 vCPUs (Intel Xeon).", "PBEsol+U single point, 2 runs (10 atoms, 12 k-points, spin-polarised): 9 s each on 4 vCPUs.", "PBEsol+U search for the lowest filling of the orbitals (10 atoms, 12 k-points, spin-polarised, light settings): 29 s on 4 vCPUs (Intel Xeon).", "r²SCAN single point with independent-particle optics, 2 runs (10 atoms, 192 k-points, spin-polarised): 54 s (1 k-point for the optics, 39 empty bands) and 22 min (63 empty bands, k·p interpolation between the k-points) on 4 vCPUs.", "Together these used 2.7 vCPU-hours."]}}